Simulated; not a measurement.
{"formula": "ZnH4C4O4", "space_group": "C2", "property": "Raman spectrum", "method": {"name": "harmonic modes at Γ, from force constants, Born charges and Raman tensors by perturbation theory in r²SCAN, with Placzek's formula for a powder's areas at 532 nm and 300 K, off resonance", "program": "The DFT code, with our own scripts for the modes, their symmetries and their areas", "known_error": "In our tests on 40 insulators, half of 110 measured Raman lines were met within 1.4%, and nine in ten within 7%; the line of largest area was the one that is measured strongest in 8 of 10 crystals (whose spectra we took from memory), and no efficiency was set against a measured one."}, "notes": ["Strongest means of largest area. Widths aren't calculated, and a narrow line may stand taller.", "Only a few kinds of bond are examined in naming a mode's motion, so it may also stretch others.", "Polar modes are given at their transverse frequencies, with only the Raman area that is scattered within about 15 cm⁻¹ of those. Their longitudinal and oblique waves scatter at other frequencies, and are left out of the lines, the total and the shares.", "Stability away from Γ wasn't calculated.", "The remaining notes are on the crystal's structure and ground state.", "The gap in r²SCAN is typically 20 to 30% too narrow, by our tests."], "values": {"lines_allowed_by_symmetry": 36, "strongest_line_cm-1": 3051, "strongest_line_percent_of_area": 26, "strongest_line_efficiency_1e-9_per_cm_per_sr": 80, "total_efficiency_1e-9_per_cm_per_sr": 310, "lines": [{"frequency_cm-1": 84, "symmetry": "B", "area_percent_of_strongest": 37, "kinetic_energy_and_motion": "O 84%; turns C₄H₄O₄ groups"}, {"frequency_cm-1": 126, "symmetry": "A", "area_percent_of_strongest": 11, "kinetic_energy_and_motion": "O 83%; turns C₄H₄O₄ groups"}, {"frequency_cm-1": 134, "symmetry": "B", "area_percent_of_strongest": 6, "kinetic_energy_and_motion": "C 46%, Zn 19%, H 19%; turns C₄H₄O₄ groups"}, {"frequency_cm-1": 146, "symmetry": "B", "area_percent_of_strongest": 11, "kinetic_energy_and_motion": "O 73%; bends C₄H₄O₄ groups"}, {"frequency_cm-1": 150, "symmetry": "A", "area_percent_of_strongest": 18, "kinetic_energy_and_motion": "O 66%, Zn 19%; bends C₄H₄O₄ groups"}, {"frequency_cm-1": 220, "symmetry": "B", "area_percent_of_strongest": 1, "kinetic_energy_and_motion": "Zn 47%, C 28%, O 17%"}, {"frequency_cm-1": 232, "symmetry": "A", "area_percent_of_strongest": 23, "kinetic_energy_and_motion": "C 37%, H 31%, O 30%; bends C₄H₄O₄ groups"}, {"frequency_cm-1": 294, "symmetry": "B", "area_percent_of_strongest": "<1", "kinetic_energy_and_motion": "O 45%, Zn 33%, C 19%"}, {"frequency_cm-1": 302, "symmetry": "A", "area_percent_of_strongest": 2, "kinetic_energy_and_motion": "O 42%, Zn 37%, C 16%"}, {"frequency_cm-1": 356, "symmetry": "A", "area_percent_of_strongest": 7, "kinetic_energy_and_motion": "O 57%, C 27%, H 16%; bends C₄H₄O₄ groups"}, {"frequency_cm-1": 429, "symmetry": "B", "area_percent_of_strongest": 2, "kinetic_energy_and_motion": "O 50%, C 20%, H 20%; bends C₄H₄O₄ groups"}, {"frequency_cm-1": 468, "symmetry": "A", "area_percent_of_strongest": 31, "kinetic_energy_and_motion": "O 77%, C 19%; bends C₄H₄O₄ groups"}, {"frequency_cm-1": 543, "symmetry": "B", "area_percent_of_strongest": 1, "kinetic_energy_and_motion": "C 39%, H 37%, O 23%; bends C₄H₄O₄ groups"}, {"frequency_cm-1": 574, "symmetry": "A", "area_percent_of_strongest": 2, "kinetic_energy_and_motion": "C 47%, H 32%, O 20%; bends C₄H₄O₄ groups"}, {"frequency_cm-1": 616, "symmetry": "B", "area_percent_of_strongest": 5, "kinetic_energy_and_motion": "O 44%, C 42%; bends C₄H₄O₄ groups"}, {"frequency_cm-1": 717, "symmetry": "A", "area_percent_of_strongest": 1, "kinetic_energy_and_motion": "O 54%, C 38%; bends C₄H₄O₄ groups"}, {"frequency_cm-1": 721, "symmetry": "B", "area_percent_of_strongest": "<1", "kinetic_energy_and_motion": "O 43%, C 41%, H 15%; bends C₄H₄O₄ groups"}, {"frequency_cm-1": 904, "symmetry": "A", "area_percent_of_strongest": 12, "kinetic_energy_and_motion": "C 43%, O 41%, H 16%; bends C₄H₄O₄ groups"}, {"frequency_cm-1": 904, "symmetry": "B", "area_percent_of_strongest": 5, "kinetic_energy_and_motion": "C 47%, O 32%, H 21%; bends C₄H₄O₄ groups"}, {"frequency_cm-1": 975, "symmetry": "B", "area_percent_of_strongest": 2, "kinetic_energy_and_motion": "C 48%, O 34%, H 19%"}, {"frequency_cm-1": 1001, "symmetry": "A", "area_percent_of_strongest": 6, "kinetic_energy_and_motion": "C 47%, H 30%, O 23%; bends C₄H₄O₄ groups"}, {"frequency_cm-1": 1081, "symmetry": "A", "area_percent_of_strongest": 2, "kinetic_energy_and_motion": "C 57%, H 40%"}, {"frequency_cm-1": 1218, "symmetry": "B", "area_percent_of_strongest": 2, "kinetic_energy_and_motion": "H 83%, C 15%; bends C₄H₄O₄ groups"}, {"frequency_cm-1": 1260, "symmetry": "A", "area_percent_of_strongest": 7, "kinetic_energy_and_motion": "H 72%, C 25%; bends C₄H₄O₄ groups"}, {"frequency_cm-1": 1330, "symmetry": "B", "area_percent_of_strongest": 4, "kinetic_energy_and_motion": "H 57%, C 29%; bends C₄H₄O₄ groups"}, {"frequency_cm-1": 1361, "symmetry": "A", "area_percent_of_strongest": 4, "kinetic_energy_and_motion": "H 63%, C 30%; bends C₄H₄O₄ groups"}, {"frequency_cm-1": 1405, "symmetry": "B", "area_percent_of_strongest": 14, "kinetic_energy_and_motion": "H 69%, C 23%; bends C₄H₄O₄ groups"}, {"frequency_cm-1": 1409, "symmetry": "A", "area_percent_of_strongest": 8, "kinetic_energy_and_motion": "H 86%; bends C₄H₄O₄ groups"}, {"frequency_cm-1": 1462, "symmetry": "B", "area_percent_of_strongest": 3, "kinetic_energy_and_motion": "C 50%, H 30%, O 19%"}, {"frequency_cm-1": 1465, "symmetry": "A", "area_percent_of_strongest": 11, "kinetic_energy_and_motion": "C 64%, O 31%; stretches C–O symmetrically"}, {"frequency_cm-1": 1548, "symmetry": "B", "area_percent_of_strongest": "<1", "kinetic_energy_and_motion": "C 67%, O 24%; stretches C–O antisymmetrically"}, {"frequency_cm-1": 1562, "symmetry": "A", "area_percent_of_strongest": 1, "kinetic_energy_and_motion": "C 70%, O 25%; stretches C–O antisymmetrically"}, {"frequency_cm-1": 3045, "symmetry": "B", "area_percent_of_strongest": 11, "kinetic_energy_and_motion": "H 94%; stretches C–H"}, {"frequency_cm-1": 3051, "symmetry": "A", "area_percent_of_strongest": 100, "kinetic_energy_and_motion": "H 94%; stretches C–H symmetrically"}, {"frequency_cm-1": 3093, "symmetry": "A", "area_percent_of_strongest": 26, "kinetic_energy_and_motion": "H 91%; stretches C–H antisymmetrically"}, {"frequency_cm-1": 3106, "symmetry": "B", "area_percent_of_strongest": 5, "kinetic_energy_and_motion": "H 91%; stretches C–H antisymmetrically"}], "optical_modes_by_where_symmetry_allows_them": {"Raman and infrared": "18A + 18B"}, "mean_electronic_permittivity": 2.45}, "structure": {"cell": {"a": 7.554, "b": 6.092, "c": 6.262, "beta": 108.68}, "sites": [["Zn", "2a", 0, 0, 0], ["H", "4c", 0.1202, 0.3458, 0.683], ["H", "4c", 0.2057, 0.5069, 0.5085], ["C", "4c", 0.0963, 0.4992, 0.5873], ["C", "4c", 0.1301, 0.681, 0.759], ["O", "4c", 0.0042, 0.808, 0.2503], ["O", "4c", 0.2116, 0.2015, 0.0916]], "relaxed_in": "r²SCAN", "starting_structure": "a measured one from the Crystallography Open Database"}, "ground_state": {"method": "r²SCAN", "program": "dft", "energy_above_hull_meV_per_atom": 102, "magnetic_order": "none"}, "notes_on_the_results": {"notes": ["In the vibration at 3051 cm⁻¹, with the largest move of an atom taken as 0.1 Å, the first-order changes of length include +0.06 to +0.11 Å for C–H (1.09 Å long).", "For the three strongest lines, the sites with at least 15% of the kinetic energy are: H1 (73%) and H2 (21%) in the A line at 3051 cm⁻¹; O1 (78%) in the B line at 84 cm⁻¹; O2 (53%) and O1 (24%) in the A line at 468 cm⁻¹. An element's sites are numbered in the structure's order."]}, "run_times": {"this_property": ["r²SCAN DFPT Γ-point phonons, permittivity and Born charges with their ground state (13 atoms, 75 k-points, further k-points of its own for the field's response): 31 s on 16 vCPUs (Intel Xeon).", "r²SCAN DFPT Raman tensors and χ⁽²⁾ with their ground state (13 atoms, 48 k-points, further k-points of its own for the field's response): 25 s on 16 vCPUs (Intel Xeon).", "Together these used 15 vCPU-minutes."]}}